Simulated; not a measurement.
{"formula": "K2InTiBr6", "space_group": "P-1", "property": "magnetic ground state among collinear orders", "method": {"name": "r²SCAN+U+rVV10 (U = 1.4 eV on Ti)", "program": "dft", "known_error": "On oxides and halides with a U in our tests, it told rightly whether a magnet has a net moment or is an antiferromagnet in 158 of 184, missed measured ordered moments by 0.3 μB on average, and gave an order to 10 of 11 that really have none. Its competing phases and elements may have used any of our builds. Put on one zero, their energies agreed within 0.13 meV per atom in nine of ten, but about one magnetic run in fifty ended in another state."}, "notes": ["The moments are spins alone, and a site's is that within a sphere whose radius is about 0.4 of its atom's shortest bond.", "In our tests on five chlorides and bromides, the gap in r²SCAN with a U was up to 1.5 eV too narrow.", "A U can give moments to a compound with one d electron that really has none, as it does the metal SrVO₃, and VO₂, whose ions really pair.", "With a U, an order of the d orbitals can distort a crystal far more than it really does."], "caution": "Some of these results are doubtful; see the notes after them.", "structure": {"cell": {"a": 7.296, "b": 7.447, "c": 7.868, "alpha": 64.76, "beta": 64.06, "gamma": 64.88}, "sites": [["K", "2i", 0.2703, 0.2378, 0.2681], ["In", "1a", 0, 0, 0], ["Ti", "1h", 0.5, 0.5, 0.5], ["Br", "2i", 0.1683, 0.3734, 0.6718], ["Br", "2i", 0.2832, 0.8161, 0.6435], ["Br", "2i", 0.3832, 0.7241, 0.1805]], "relaxed_in": "r²SCAN+U+rVV10 (U = 1.4 eV on Ti)", "starting_structure": "a calculated one from the Alexandria database"}, "values": {"magnetic_order": "antiferromagnetic", "kind_of_order_is_decided_in_this_method": false, "net_moment_μB_per_formula_unit": 0.0, "site_moments_μB": {"Ti": [0.89, -0.89]}, "list_of_orders": [{"order": "the ground state's order (spins opposed in all of the Ti–Ti pairs at 7.30 Å, none at 7.45 Å and none at 7.87 Å)", "energy_meV_per_magnetic_atom": -0.5}, {"order": "spins opposed in none of the Ti–Ti pairs at 7.30 Å, all at 7.45 Å and none at 7.87 Å", "energy_meV_per_magnetic_atom": -0.5}, {"order": "spins opposed in none of the Ti–Ti pairs at 7.30 Å, none at 7.45 Å and all at 7.87 Å", "energy_meV_per_magnetic_atom": -0.4}, {"order": "spins opposed in all of the Ti–Ti pairs at 7.30 Å, none at 7.45 Å and all at 7.87 Å", "energy_meV_per_magnetic_atom": -0.3}, {"order": "parallel spins", "energy_meV_per_magnetic_atom": 0}]}, "ground_state": {"method": "r²SCAN+U+rVV10", "program": "dft", "energy_above_hull_meV_per_atom": 39}, "notes_on_the_results": {"notes": ["By their coarse meshes of k-points, the list's energies can be several meV off.", "The crystal's relaxation began in space group R3 with 10 atoms in the primitive cell, and didn't keep that symmetry.", "The magnetic order is undecided, since the lowest states are too close to rank with confidence. One of them has a net moment of 1.0 μB per formula unit, and the values are for another. Spins are opposed in all of the Ti–Ti pairs at 7.30 Å and in none at 7.45 Å. The spins form alternating (100) layers, 6.3 Å apart. With its spins parallel, the net moment is 1.00 μB per formula unit, which counts the spin outside the spheres too. The spins lie 7.3 Å or more apart and hardly couple, so they would be paramagnetic at all but the lowest temperatures.", "This is the lowest state found from 13 collinear starts. The list's distances and energies, per Ti, are from rougher runs with fewer k-points, on the structure relaxed from parallel spins. With the full k-points, and relaxed only where that promised a gain, this state lies 0.5 meV per Ti below parallel spins. Relaxing this order promised next to no gain, so its structure is the one to which the parallel start relaxed. In the rougher runs, an opposed order at −0.1 meV per Ti has a gap in r²SCAN+U+rVV10 that is 0.07 eV wider than parallel spins'. The list leaves out further states, from −0.1 up.", "The electrons with a U may settle in several states, and this is the lowest that a search found in this cell. The orbitals with a U have less symmetry than the starting structure, and the atoms were free to follow. A run that starts from free atoms' orbitals, with high parallel spins, ends instead in a metal. That lies 39 meV per atom above the lowest state that a search of the orbitals finds, with both on a starting guess that a learned potential had relaxed and DFT hadn't."]}}